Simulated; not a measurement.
{"formula": "InGaCl4", "space_group": "Pnma", "property": "effective masses", "method": {"name": "r²SCAN+rVV10 without spin–orbit coupling or phonons, as the bare bands' conductivity masses, averaged over each edge's carriers at 300 K", "program": "The DFT code and BoltzTraP2 26.3.1", "known_error": "In our tests against HSE06 with spin–orbit coupling, r²SCAN's mean masses were 8% off for the electrons of 12 semiconductors and 13% off for the holes of nine, which were mostly too light."}, "notes": ["A carrier's mass is the harmonic mean over directions.", "The distance to the next band is the least at one k-point, among the states within 0.1 eV of the edge.", "Coordinates of k are in the reciprocal axes of the conventional cell.", "The remaining notes are on the crystal's structure and ground state.", "The gap of a halide in r²SCAN+rVV10 is typically 25 to 35% too narrow, by our tests."], "values": {"electron_mass_mₑ": 1.3, "electron_masses_by_direction_mₑ": {"along b": 0.66, "along c": 2.2, "along a": 3.8}, "electron_density_of_states_mass_mₑ": 1.9, "effective_density_of_conduction_states_at_300_K_per_cm3": 6.4e+19, "conduction_bottom_at": "Γ", "distance_to_the_next_conduction_band_eV": 0.0, "hole_mass_mₑ": 2.4, "hole_masses_by_direction_mₑ": {"along a": 1.3, "along b": 3.6, "along c": 5.4}, "hole_density_of_states_mass_mₑ": 4.6, "effective_density_of_valence_states_at_300_K_per_cm3": 2.5e+20, "valence_top_at": "near k = (0, 0.32, 0)", "distance_to_the_next_valence_band_eV": 0.0}, "structure": {"cell": {"a": 10.502, "b": 6.974, "c": 9.312}, "sites": [["In", "4c", 0.2034, 0.25, 0.2271], ["Ga", "4c", 0.066, 0.25, 0.6861], ["Cl", "4c", 0.2443, 0.25, 0.5659], ["Cl", "4c", 0.3984, 0.25, 0.9509], ["Cl", "8d", 0.0653, 0.5015, 0.826]], "relaxed_in": "r²SCAN+rVV10", "starting_structure": "a calculated one from the Materials Cloud three-dimensional crystals database, as copied in the data set Massive Atomic Diversity"}, "ground_state": {"method": "r²SCAN+rVV10", "program": "dft", "energy_above_hull_meV_per_atom": 0, "magnetic_order": "none"}, "run_times": {"this_property": ["r²SCAN+rVV10 single point with band energies, 6 runs (24 atoms, 16 k-points): from 14 s (bands at 24 k-points) to 63 s (bands at 320 k-points) on 16 vCPUs (AMD EPYC), summing to 4.0 min.", "r²SCAN+rVV10 single point with band energies (24 atoms, 16 k-points, bands at 1 k-point): 22 s on 4 vCPUs (AMD EPYC).", "BoltzTraP2, band interpolation and Boltzmann transport (24 atoms, 8 bands, 433 irreducible k-points): 6 s on 4 vCPUs (Intel Xeon).", "Together these used 66 vCPU-minutes."]}}